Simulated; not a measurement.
{"material": "amorphous SiO₂/largely crystalline HfO₂ with an oxide layer of 75% Tb and 25% Pr", "family": "dipole layers between amorphous silica and largely crystalline hafnia", "design": {"dopant": "Pr", "codopant": "Tb", "share": 75}, "added_cations_1e14_per_cm2": {"Pr": 1.81, "Tb": 5.44}, "method": "Learned potentials made this structure. NEP89 quenched the two films, and PET-MAD relaxed them, and then, with every mass set to 25 u, melted the middle of the stack at 5000 K, held it at 3200 K for 4.5 ps, cooled it to 1400 K in 9 ps and then to 100 K, and relaxed it. r²SCAN in our DFT code at 500 eV (PAW, Γ point, dipole correction) then relaxed it for up to 12 steps, towards 0.12 eV/Å. Atoms tagged 0 stayed where the potentials put them, and those tagged 2 moved as one body. The undoped stacks' and crystalline oxides' values were calculated beforehand in our DFT code, with the same PAW files. A threshold shift is the vacuum step of a blank, which is the same stack with a layer of HfO₂, less this stack's. The learned potential is poor for open 4f shells, so it melted La in place of Pr, and only the DFT relaxation tells the two apart. There Pr is trivalent, with its 4f electrons held in the core, so their levels are left out of the gap. The learned potential is poor for open 4f shells, so it melted Y in place of Tb, and only the DFT relaxation tells the two apart. There Tb is trivalent, with its 4f electrons held in the core, so their levels are left out of the gap.", "check_against_measurements": "This method missed its check: for six elements, differences between mean shifts were 0.32 V off, where 0.25 was allowed and predicting no change gives 0.44. That supports a large change's direction, and not its size. The other quantities are unchecked. No measured shift was compared for Pr. No measured shift was compared for Tb.", "limits": "There is no silicon channel, gate metal or fixed charge, and the layer was put at the interface by hand. The potentials have no explicit long-range electrostatics. PET-MAD's energies favour large dipoles more than r²SCAN's do, so it probably exaggerates differences between layers. The slab's free faces can set its gap. The melt's height is fixed by an assumed volume for each oxide, which the added thickness mostly repeats.", "note": "This is one small glass. Its step scatters from glass to glass by 0.6 to 1.2 V, depending on the layer, so only the mean of many is a prediction. A state's shares are as our DFT code divides it among the atoms, and another division would give other shares.", "caution": "Some of these results are doubtful; see the notes after them.", "zero_of_the_shifts": "The blank only adds HfO₂ to HfO₂, which should shift nothing, yet its vacuum step lies 0.26 ± 0.05 V from that of the stack with no layer, for an unknown cause. So the zero of these shifts is unsure by about that much, and those from the blank were mostly more negative than the measured ones.", "threshold_shift_of_all_cells_V": {"mean": -0.464, "standard_error": 0.074, "cells": 128, "mean_from_the_stack_with_no_layer": -0.199}, "r2SCAN": {"vacuum_step_hafnia_less_silica_eV": -0.516, "slab_gap_eV": 3.993, "highest_filled_state_shares": {"Si": 0.0, "O": 0.95, "Hf": 0.05, "Tb": 0.0, "Pr": 0.0}, "lowest_empty_state_shares": {"Si": 0.04, "O": 0.48, "Hf": 0.02, "Tb": 0.09, "Pr": 0.37}, "threshold_shift_V": -0.105, "largest_force_left_eV_per_angstrom": 0.088, "dopants": {"Pr": {"effective_coordination_number": 4.74, "oxygen_bond_angstrom": 2.351, "share_of_its_oxygens_on_Si": 0.7, "share_of_its_oxygens_on_Hf": 0.3}, "Tb": {"effective_coordination_number": 5.45, "oxygen_bond_angstrom": 2.301, "share_of_its_oxygens_on_Si": 0.61, "share_of_its_oxygens_on_Hf": 0.39}}, "Si_O_Si_bridges": 41, "oxygens_on_one_Si": 14, "O_O_bonds": 0}, "structure_from_the_learned_potentials": {"cell_angstrom": [10.5, 10.5, 30.0], "elements": "Si O O Si Si O O O O Si O O O Si O Si O Si O O O O Si O Si Si Si Si O O Si O O O Si Si Si Si O O O O Si O O O Si O O O O O O O O Si O O O O O O O O O Si O Si O Si O Si O O O Hf O O Hf O Hf Hf Hf O O Hf Hf O Hf O O O Hf O Hf O O O O O Hf Hf O O Hf O Hf O O O O O O Hf Hf O O Hf O O O O O Hf O Hf O O O Hf O Hf O O O Hf Hf O O Hf O O O O O Tb O Tb Tb O O O O Pr O O Pr Tb O O O Tb Tb O", "tags": "01111010111010101101110001110011001101001000010100111111110111100010000121221121212121122221121111212221221111211112212212112222221221121211212111111111111111111111", "positions_angstrom": [[6.169, 8.598, 8.794], [2.152, 9.086, 13.884], [9.866, 3.186, 9.964], [9.522, 10.128, 11.423], [8.677, 5.272, 16.006], [3.147, 6.063, 7.034], [2.69, 4.875, 11.134], [7.966, 6.501, 6.291], [5.248, 8.355, 10.12], [7.358, 8.334, 12.416], [2.227, 6.746, 16.05], [3.481, 0.656, 8.454], [7.091, 5.687, 15.978], [1.668, 5.991, 7.725], [6.042, 9.379, 12.306], [1.436, 3.488, 6.425], [2.057, 9.633, 17.037], [9.828, 0.81, 14.197], [7.749, 8.847, 8.985], [9.164, 4.432, 14.686], [5.022, 0.607, 10.503], [1.919, 7.261, 11.799], [9.06, 3.06, 6.771], [9.16, 4.525, 7.416], [2.323, 1.757, 8.642], [9.597, 4.233, 11.158], [6.616, 3.405, 11.773], [1.629, 6.053, 10.741], [2.502, 4.258, 5.412], [5.231, 5.897, 5.634], [8.773, 7.862, 9.785], [7.947, 4.325, 11.317], [0.892, 1.212, 9.164], [1.892, 6.64, 9.204], [4.939, 9.603, 11.135], [0.036, 3.781, 14.109], [6.396, 6.218, 6.778], [2.872, 8.168, 12.762], [6.425, 4.864, 7.716], [9.197, 1.808, 7.804], [7.134, 7.442, 13.702], [5.918, 7.503, 7.634], [6.14, 3.351, 7.139], [2.119, 2.193, 7.09], [5.834, 2.175, 8.208], [3.037, 2.861, 9.597], [3.899, 4.96, 6.062], [3.459, 9.449, 11.814], [10.445, 3.09, 5.831], [4.702, 3.563, 6.39], [2.113, 4.194, 17.146], [3.136, 2.417, 12.216], [0.038, 5.567, 10.845], [10.287, 3.698, 12.522], [5.174, 3.78, 11.0], [3.528, 3.452, 11.044], [10.493, 10.151, 15.019], [9.096, 0.694, 10.28], [7.493, 2.953, 6.256], [6.934, 1.853, 11.922], [7.835, 7.425, 11.093], [9.947, 8.806, 10.488], [1.302, 4.62, 14.641], [9.209, 6.753, 8.622], [0.376, 6.528, 6.804], [5.028, 0.92, 8.873], [8.49, 9.511, 12.51], [9.854, 1.72, 9.287], [5.696, 10.062, 8.373], [9.309, 6.097, 7.174], [1.32, 4.409, 7.785], [2.36, 5.141, 15.826], [7.341, 10.114, 22.77], [8.953, 9.333, 17.195], [2.088, 2.379, 24.536], [5.592, 3.75, 23.06], [0.381, 8.559, 18.862], [5.709, 9.125, 17.02], [3.843, 6.334, 24.163], [2.069, 8.723, 20.867], [2.091, 3.749, 23.062], [5.525, 9.857, 19.039], [9.09, 9.0, 23.063], [5.608, 0.894, 20.512], [5.594, 5.188, 24.586], [7.349, 2.011, 20.463], [0.359, 7.292, 20.452], [7.34, 7.588, 22.579], [0.343, 6.335, 24.163], [0.338, 7.587, 22.578], [9.091, 7.63, 24.536], [5.544, 8.718, 20.87], [2.088, 9.93, 19.079], [5.593, 10.439, 24.586], [2.038, 4.71, 19.166], [3.822, 8.641, 18.944], [9.073, 6.176, 20.674], [5.588, 3.46, 20.932], [2.088, 7.629, 24.538], [0.296, 3.371, 19.082], [2.09, 8.999, 23.064], [7.343, 6.335, 24.162], [3.836, 7.587, 22.58], [7.45, 0.722, 18.663], [0.341, 1.086, 24.16], [0.341, 10.113, 22.772], [0.362, 1.969, 20.459], [5.614, 6.165, 20.8], [2.176, 0.928, 20.549], [2.087, 6.186, 20.676], [0.337, 2.337, 22.576], [7.281, 5.988, 18.813], [8.947, 4.164, 17.175], [9.147, 4.671, 19.241], [7.345, 7.285, 20.54], [9.091, 10.438, 24.586], [3.835, 2.337, 22.577], [5.619, 4.753, 19.355], [0.343, 4.864, 22.773], [2.092, 10.438, 24.587], [2.226, 3.459, 20.814], [5.588, 2.38, 24.532], [3.902, 5.82, 18.95], [3.821, 7.3, 20.471], [2.094, 5.187, 24.588], [3.842, 1.086, 24.161], [9.088, 2.38, 24.532], [3.842, 4.863, 22.773], [5.589, 7.63, 24.534], [9.092, 3.751, 23.06], [7.273, 3.357, 18.924], [7.342, 1.086, 24.159], [3.84, 10.113, 22.773], [9.062, 0.926, 20.667], [9.003, 3.47, 20.914], [5.591, 9.001, 23.062], [3.894, 2.033, 20.366], [7.337, 2.339, 22.576], [3.877, 0.705, 18.57], [9.141, 9.905, 19.166], [9.092, 5.189, 24.586], [9.135, 8.707, 20.888], [7.342, 4.866, 22.77], [0.336, 5.853, 18.906], [7.312, 8.65, 19.075], [6.195, 1.548, 13.949], [6.241, 3.719, 13.356], [7.888, 2.13, 16.999], [2.289, 0.817, 13.396], [4.031, 7.37, 13.536], [8.336, 1.268, 14.673], [0.309, 0.598, 18.878], [3.885, 0.979, 14.858], [5.589, 5.711, 14.175], [3.854, 4.564, 15.422], [10.387, 0.516, 12.561], [3.702, 8.78, 15.874], [0.298, 8.472, 16.39], [4.14, 3.304, 18.773], [6.036, 2.382, 16.086], [9.396, 6.698, 16.269], [3.945, 2.518, 16.638], [7.451, 7.774, 17.047], [0.326, 2.172, 14.466]]}, "structure_after_r2SCAN": {"cell_angstrom": [10.5, 10.5, 30.0], "elements": "Si O O Si Si O O O O Si O O O Si O Si O Si O O O O Si O Si Si Si Si O O Si O O O Si Si Si Si O O O O Si O O O Si O O O O O O O O Si O O O O O O O O O Si O Si O Si O Si O O O Hf O O Hf O Hf Hf Hf O O Hf Hf O Hf O O O Hf O Hf O O O O O Hf Hf O O Hf O Hf O O O O O O Hf Hf O O Hf O O O O O Hf O Hf O O O Hf O Hf O O O Hf Hf O O Hf O O O O O Tb O Tb Tb O O O O Pr O O Pr Tb O O O Tb Tb O", "tags": "01111010111010101101110001110011001101001000010100111111110111100010000121221121212121122221121111212221221111211112212212112222221221121211212111111111111111111111", "positions_angstrom": [[6.169, 8.598, 8.794], [2.43, 8.735, 13.942], [9.83, 3.226, 9.82], [9.661, 10.131, 11.284], [9.104, 5.275, 15.627], [3.147, 6.063, 7.034], [2.717, 4.837, 11.087], [7.966, 6.501, 6.291], [5.297, 8.339, 10.143], [7.493, 8.466, 12.412], [2.721, 6.597, 15.792], [3.481, 0.656, 8.454], [7.518, 5.681, 15.624], [1.668, 5.991, 7.725], [6.17, 9.491, 12.263], [1.436, 3.488, 6.425], [2.594, 9.648, 16.58], [10.226, 0.883, 13.9], [7.749, 8.847, 8.985], [9.52, 4.534, 14.229], [4.999, 0.598, 10.5], [2.002, 7.205, 11.77], [9.06, 3.06, 6.771], [9.16, 4.525, 7.416], [2.323, 1.757, 8.642], [9.665, 4.246, 11.044], [6.719, 3.34, 11.606], [1.669, 6.017, 10.714], [2.502, 4.258, 5.412], [5.231, 5.897, 5.634], [8.792, 7.866, 9.766], [8.025, 4.373, 11.26], [0.892, 1.212, 9.164], [1.892, 6.64, 9.204], [4.999, 9.606, 11.128], [0.401, 3.815, 13.763], [6.396, 6.218, 6.778], [3.087, 7.964, 12.696], [6.425, 4.864, 7.716], [9.197, 1.808, 7.804], [7.328, 7.739, 13.816], [5.918, 7.503, 7.634], [6.14, 3.351, 7.139], [2.119, 2.193, 7.09], [5.834, 2.175, 8.208], [3.078, 2.854, 9.569], [3.899, 4.96, 6.062], [3.548, 9.378, 11.838], [10.445, 3.09, 5.831], [4.702, 3.563, 6.39], [2.593, 3.975, 16.654], [3.206, 2.371, 12.183], [0.057, 5.616, 10.792], [10.553, 3.573, 12.209], [5.223, 3.792, 10.968], [3.571, 3.422, 11.034], [11.132, 10.314, 14.619], [9.087, 0.648, 10.184], [7.493, 2.953, 6.256], [7.081, 1.804, 11.55], [7.895, 7.476, 11.141], [10.019, 8.779, 10.392], [1.68, 4.67, 14.229], [9.209, 6.753, 8.622], [0.376, 6.528, 6.804], [5.028, 0.92, 8.873], [8.639, 9.613, 12.432], [9.854, 1.72, 9.287], [5.696, 10.062, 8.373], [9.309, 6.097, 7.174], [1.32, 4.409, 7.785], [2.807, 5.025, 15.416], [7.897, 9.937, 22.236], [9.539, 9.416, 16.59], [2.643, 2.202, 24.002], [6.147, 3.573, 22.526], [0.914, 8.42, 18.31], [6.252, 9.346, 16.476], [4.399, 6.156, 23.629], [2.644, 8.564, 20.322], [2.647, 3.572, 22.528], [6.121, 9.764, 18.54], [9.646, 8.823, 22.529], [6.137, 0.748, 20.028], [6.15, 5.011, 24.052], [7.885, 1.845, 19.967], [0.912, 7.136, 19.907], [7.896, 7.411, 22.045], [0.899, 6.158, 23.629], [0.894, 7.41, 22.044], [9.647, 7.453, 24.002], [6.122, 8.567, 20.306], [2.626, 9.82, 18.608], [6.149, 10.261, 24.052], [2.588, 4.551, 18.669], [4.396, 8.496, 18.327], [9.653, 6.033, 20.196], [6.132, 3.301, 20.422], [2.644, 7.451, 24.004], [0.842, 3.219, 18.566], [2.646, 8.822, 22.53], [7.899, 6.158, 23.628], [4.392, 7.41, 22.046], [7.957, 0.546, 18.208], [0.897, 0.909, 23.626], [0.897, 9.936, 22.238], [0.886, 1.827, 19.943], [6.139, 6.028, 20.289], [2.706, 0.786, 20.078], [2.655, 6.043, 20.131], [0.893, 2.16, 22.042], [7.862, 5.722, 18.431], [9.438, 4.099, 16.695], [9.689, 4.545, 18.766], [7.902, 7.132, 19.968], [9.647, 10.261, 24.052], [4.39, 2.16, 22.043], [6.161, 4.61, 18.869], [0.899, 4.687, 22.239], [2.648, 10.26, 24.053], [2.752, 3.313, 20.319], [6.144, 2.203, 23.998], [4.466, 5.7, 18.396], [4.384, 7.161, 19.905], [2.65, 5.01, 24.054], [4.397, 0.909, 23.627], [9.644, 2.203, 23.998], [4.397, 4.686, 22.239], [6.145, 7.452, 24.0], [9.647, 3.574, 22.526], [7.788, 3.168, 18.431], [7.898, 0.909, 23.625], [4.396, 9.936, 22.239], [9.601, 0.753, 20.138], [9.554, 3.291, 20.395], [6.146, 8.824, 22.528], [4.42, 1.891, 19.892], [7.892, 2.162, 22.042], [4.398, 0.602, 18.114], [9.687, 9.76, 18.631], [9.648, 5.011, 24.052], [9.661, 8.547, 20.33], [7.898, 4.688, 22.236], [0.881, 5.699, 18.398], [7.862, 8.442, 18.414], [6.512, 1.281, 13.657], [6.481, 3.503, 13.219], [8.358, 2.015, 16.558], [2.564, 0.567, 13.331], [4.395, 7.201, 13.205], [8.713, 1.179, 14.358], [0.861, 0.454, 18.389], [4.358, 0.731, 14.506], [5.991, 5.579, 13.878], [4.288, 4.503, 14.947], [10.646, 0.518, 12.265], [4.247, 8.552, 15.674], [0.905, 8.412, 15.856], [4.605, 3.197, 18.324], [6.437, 2.203, 15.751], [9.871, 6.686, 15.811], [4.355, 2.268, 16.288], [7.973, 8.002, 16.171], [0.638, 2.251, 14.226]]}, "notes_on_the_results": {"known_limit": "Where our DFT code holds a lanthanide's 4f shell in the core, it uses pslibrary's PAW files with an added f projector. That projector was set by agreement with VASP, so a repeat in VASP isn't wholly independent. "}, "run_times": ["melt and quench of 2 cells with the learned potential PET-MAD, 64 runs (164 atoms): 2,642 to 5,636 s each on 4 vCPUs (AMD EPYC, Intel Xeon).", "r²SCAN relaxation in our DFT code, 128 runs (164 atoms): 145 to 1,518 s each on 16 vCPUs (AMD EPYC, Intel Xeon).", "HSE06 single point in our DFT code, 4 runs (164 atoms): 459 to 726 s each on 16 vCPUs (AMD EPYC)."]}